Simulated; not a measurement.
{"about": "The threshold displacement energy is the least kinetic energy that one atom of a crystal has to be given for a defect to be left behind. It decides which ions and electrons damage the crystal in plasma etching, ion implantation and electron microscopy, and it depends strongly on the direction of the kick.", "case": "O, bonded to 4 Al, in Al2O3 (corundum structure), kicked in one direction (random direction 3, along [1 −0.64 −0.36 −0.5], 54° from pointing at a bonded neighbour)", "series": ["Displacing O, bonded to 4 Al, in Al2O3 (corundum structure), as the kick's direction (indexed in hexagonal axes) changes", "Displacing an atom X, bonded to 4 A, in crystals A2X3 of the corundum structure, with the kick's direction fixed (random direction 3, along [1 −0.64 −0.36 −0.5], 54° from pointing at a bonded neighbour), as the crystal changes"], "method": "Born–Oppenheimer molecular dynamics in r²SCAN, in VASP (plane waves to 400 eV, the PAW files Al_GW, O_GW_new, the Γ point alone, no spin, and Gaussian smearing of 0.1 eV), in a cell of 190 atoms at the lattice constants of r²SCAN. One atom of the relaxed crystal is given the kick, and our own velocity Verlet integrator moves the atoms on VASP's forces. Friction on the half of the atoms that lie farthest from the kick stands in for the rest of the crystal. A trajectory ends once every atom is back on a site of its own element, though not necessarily its first one, or once the damage has stopped changing. What is left is then relaxed, and counts as damage if an atom is still out of place and the cell lies over 0.5 eV above the perfect one. The kick is raised in strides of 20%, or more while no atom gets far, and the first stride that leaves damage is halved. Where an atom first went over 1.8 bonds and came back, at under two thirds of the threshold, the kicks 9.5% on either side are tried too.", "limits": "The nuclei are classical and start at rest, with no thermal or zero-point motion, which would blur the threshold. The electrons stay in their lowest state without spin, so excited states and doping play no part. The cell as a whole is neutral, though a vacancy and an interstitial in it can take opposite charges. Damage counts as lasting if it's still there at the end, however small the barrier to its healing, so much of it may not survive at room temperature. A stronger kick doesn't always leave more damage, and a narrow window of damage can be missed between the kicks that were tried, or below them.", "tests_of_the_method": "The cell's size, the friction and the rules for ending a trajectory were tested without DFT, on 180 thresholds in eight classical models of Si, diamond, SiC, GaN, CdTe, quartz and MgO, against longer runs in cells of about 4,000 atoms with no friction, and with the damage relaxed in both. Of the thresholds for any damage, 60% were the same and 86% within 20%, but 8% differed by over a factor of 1.5, and those for a vacancy and an interstitial did about as well. In the same models a search in steps of 9.5% found a lower window of damage in a tenth of the cases, a median 30% lower. The PAW files' errors at short range are from two free atoms' energy in r²SCAN, in VASP at 400 eV, less that with all electrons, in PySCF. Of 24 relaxed vacancy–interstitial pairs that were drawn at random (in Al2O3, AlN, GaAs, Ge, MgO, Si3N4, SiC, SiGe, SiO2), and run for 0.5 ps at about 250 K, 24 lasted. ", "lab_check": "In oxides this method missed its check against measurements. It sets r²SCAN's least threshold for a vacancy and an interstitial, over 10 to 16 directions, against one study's least threshold for each atom, as measured by irradiation with electrons: Al in Al2O3, 16.4 against 18 eV (−9%, Radiation Effects 74, 181 (1983)); O in Al2O3, 21.6 against 76 eV (−72%, Radiation Effects 74, 181 (1983)); O in MgO, 19.7 against 49 eV (−60%, J. Chem. Phys. 90, 807 (1989)). Other measurements for O in Al2O3 run from 40 to 90 eV. The median error is 60%, against a pass mark of 25%. Of the 3 pairs whose measured values differ by a factor of 1.5 or more, 3 are in the right order, against a mark of 80%, and the error in their log ratios is 81% of those ratios' size, against a mark of 50%. That is 3 of the 6 atoms that were planned, and the rest were left out for their cost and their little use in chips. Our damage may be among any element and has to last only a picosecond or less, whereas a measurement is put down to one element, and sees only defects that last far longer. The cause of the miss isn't known. These lowest pairs were each run for 0.5 ps at about 280 K and at 890 K. That of O in Al2O3 healed in one of its two runs, but the next lowest, at 23.7 eV, lasted, as did the other two.", "crystal_in_r²SCAN": {"name": "Al2O3 (corundum structure)", "axes_in_which_directions_are_indexed_Å": {"a": [4.753, 0.0, 0.0], "b": [-2.376, 4.116, 0.0], "c": [0.0, 0.0, 12.973]}, "volume_per_atom_Å³": 8.46, "masses_Da": {"Al": 26.98, "O": 16.0}, "shortest_distance_between_the_supercell's_images_Å": 12.7, "the_struck_atom's_bonds_Å": {"Al": [1.85, 1.85, 1.97, 1.97]}, "the_struck_atom's_Bader_charge": -1.68, "mean_Bader_charges": {"Al": 2.52, "O": -1.68}}, "direction": {"name": "random direction 3, along [1 −0.64 −0.36 −0.5], 54° from pointing at a bonded neighbour", "unit_vector": [0.736, -0.115, -0.668], "atoms_near_its_line": [{"element": "Al", "ahead_Å": 0.27, "aside_Å": 1.83}, {"element": "Al", "ahead_Å": 1.08, "aside_Å": 1.51}, {"element": "O", "ahead_Å": 2.64, "aside_Å": 0.65}, {"element": "Al", "ahead_Å": 3.31, "aside_Å": 1.29}, {"element": "O", "ahead_Å": 4.57, "aside_Å": 1.46}, {"element": "O", "ahead_Å": 4.79, "aside_Å": 1.8}]}, "threshold_displacement_energy_in_r²SCAN": {"for_any_lasting_damage": {"eV": 31.1, "between_eV": [29.7, 32.6]}, "for_a_vacancy_and_an_interstitial": {"eV": 31.1, "between_eV": [29.7, 32.6]}, "about": "Each is the middle of the two kicks that it lies between. The second needs an empty site: one that is left over when as many sites as possible are each given an atom of their own, within 0.8 of their shortest bond, or 0.65 for an atom of another element that has a nearer site. The second is usually sought up to three times the first, or 153 eV. The first also counts switched bonds and swapped atoms, if they cost over 0.5 eV. Either counts damage among any of the crystal's elements, and not only the struck one."}, "kicks_tried_in_r²SCAN": [{"kick_eV": 11.9, "outcome": "no damage: the crystal healed", "farthest_move_of_the_struck_atom_Å": 1.44, "most_kinetic_energy_of_another_atom_eV": 2.6, "fs": 61, "steps": 30, "drift_in_energy_as_percent_of_the_kick": 2.1}, {"kick_eV": 14.3, "outcome": "no damage: the crystal healed", "farthest_move_of_the_struck_atom_Å": 1.6, "most_kinetic_energy_of_another_atom_eV": 3.4, "fs": 86, "steps": 42, "drift_in_energy_as_percent_of_the_kick": 2.1}, {"kick_eV": 17.2, "outcome": "no damage: the crystal healed", "farthest_move_of_the_struck_atom_Å": 1.82, "most_kinetic_energy_of_another_atom_eV": 4.4, "fs": 90, "steps": 46, "drift_in_energy_as_percent_of_the_kick": 2.1}, {"kick_eV": 20.6, "outcome": "no damage: the crystal healed", "farthest_move_of_the_struck_atom_Å": 2.33, "most_kinetic_energy_of_another_atom_eV": 4.9, "fs": 126, "steps": 64, "drift_in_energy_as_percent_of_the_kick": 1.3}, {"kick_eV": 24.8, "outcome": "no damage: the crystal healed", "farthest_move_of_the_struck_atom_Å": 3.58, "most_kinetic_energy_of_another_atom_eV": 4.2, "fs": 159, "steps": 83, "drift_in_energy_as_percent_of_the_kick": 2.3}, {"kick_eV": 29.7, "outcome": "no damage: the crystal healed", "farthest_move_of_the_struck_atom_Å": 3.75, "most_kinetic_energy_of_another_atom_eV": 5.6, "fs": 148, "steps": 75, "drift_in_energy_as_percent_of_the_kick": 1.4}, {"kick_eV": 32.6, "outcome": "damage (empty sites: 1 O; atoms between sites or sharing one: 2 O)", "farthest_move_of_the_struck_atom_Å": 3.82, "most_kinetic_energy_of_another_atom_eV": 6.6, "stored_energy_eV": 11.45, "fs": 275, "steps": 114, "drift_in_energy_as_percent_of_the_kick": 1.3}, {"kick_eV": 35.7, "outcome": "damage (empty sites: 1 O; atoms between sites or sharing one: 2 O)", "farthest_move_of_the_struck_atom_Å": 3.89, "most_kinetic_energy_of_another_atom_eV": 7.7, "stored_energy_eV": 11.44, "fs": 279, "steps": 121, "drift_in_energy_as_percent_of_the_kick": 1.1}], "course_of_the_weakest_damaging_kick_in_r²SCAN": {"kick_eV": 32.6, "columns": ["fs", "the struck atom's distance from its site, Å", "its kinetic energy, eV", "the cell's potential energy, eV"], "rows": [[2.84, 0.56, 30.24, 2.37], [3.98, 0.77, 28.21, 4.36], [5.75, 1.09, 24.42, 7.91], [8.28, 1.49, 19.08, 12.42], [12.66, 2.09, 13.33, 14.99], [18.85, 2.79, 9.51, 15.48], [27.57, 3.52, 3.18, 21.79], [42.26, 3.82, 0.9, 23.99], [63.42, 3.47, 0.45, 25.47], [94.04, 2.51, 1.31, 20.04], [139.54, 2.55, 0.09, 20.7], [210.79, 2.71, 0.04, 18.42]], "highest_potential_energy": {"eV": 25.91, "as_percent_of_the_kick": 79, "fs": 60.0, "the_struck_atom's_distance_from_its_site_Å": 3.55}, "most_kinetic_energy_of_another_atom": {"element": "O", "eV": 6.64, "fs": 17.0}, "closest_approaches_Å": {"Al–Al": 2.47, "Al–O": 1.53, "O–O": 1.24}, "error_of_the_PAW_files_for_two_free_atoms_that_close_as_percent_of_the_kick": {"Al–O": 0.1, "O–O": 0.3}}, "what_it_leaves_in_r²SCAN": {"kick_eV": 32.6, "the_struck_atom_ends": "on another site of its own element, 2.6 Å from its start", "empty_sites": [{"element": "O", "from_the_struck_atom's_site_Å": 0.0}], "atoms_out_of_place": 2, "those_atoms": [{"atom": "another O (number 177)", "moved_Å": 2.37, "nearest_site": "O", "from_that_site_Å": 0.74, "from_the_nearest_empty_site_or_its_periodic_image_Å": 4.99, "shares_that_site_with_number": 178, "neighbours_Å": [["O", 1.45], ["Al", 1.85], ["Al", 1.92], ["Al", 2.24]]}, {"atom": "another O (number 178)", "moved_Å": 0.73, "nearest_site": "O", "from_that_site_Å": 0.73, "from_the_nearest_empty_site_or_its_periodic_image_Å": 5.47, "shares_that_site_with_number": 177, "neighbours_Å": [["O", 1.45], ["Al", 1.85], ["Al", 1.91], ["Al", 2.24]]}], "atoms_that_took_a_like_atom's_site": 1, "stored_energy_eV": 11.45, "stored_as_percent_of_the_kick": 35}, "energies_by_method": {"about": "Single points in VASP, without spin, on the r²SCAN structures from the kick of 32.6 eV, each less the perfect cell's energy in the same method. They show how far the methods agree on the energies behind the threshold, and aren't thresholds themselves.", "potential_energy_of_its_highest_frame": {"r²SCAN": {"eV": 25.91}, "PBEsol": {"eV": 24.41, "percent_over_r²SCAN": -5.8}, "RPBE": {"eV": 25.16, "percent_over_r²SCAN": -2.9}, "HSE06": {"eV": 25.82, "percent_over_r²SCAN": -0.4}, "with_other_settings": {"r²SCAN on four k-points": {"eV": 25.95, "percent_over_r²SCAN": 0.2}, "r²SCAN at 900 eV, with the PAW files Al_GW, O_h_GW": {"eV": 25.77, "percent_over_r²SCAN": -0.5}}, "the_methods_agree_on_its_sign": true}, "energy_stored_in_the_relaxed_damage": {"r²SCAN": {"eV": 11.44}, "PBEsol": {"eV": 10.6, "percent_over_r²SCAN": -7.4}, "RPBE": {"eV": 10.89, "percent_over_r²SCAN": -4.8}, "HSE06": {"eV": 11.23, "percent_over_r²SCAN": -1.9}, "with_other_settings": {"r²SCAN on four k-points": {"eV": 11.47, "percent_over_r²SCAN": 0.2}, "r²SCAN at 900 eV, with the PAW files Al_GW, O_h_GW": {"eV": 11.43, "percent_over_r²SCAN": -0.1}}, "the_methods_agree_on_its_sign": true}, "spin": "In r²SCAN, a start from parallel moments on the atoms around the damage finds no lower state with spin."}, "projectiles_from_r²SCAN's_threshold_for_any_damage": {"about": "The least energy with which each could hand a free atom of this element 31.1 eV, in one head-on collision. These aren't a real ion's thresholds: it loses energy on its way in and pushes on several atoms at once, but in a compound can hand on more by way of another element's atom.", "ions_eV": {"H": 139.0, "He": 48.6, "B": 32.3, "F": 31.3, "Ar": 38.1, "As": 53.6, "Xe": 80.3}, "electron_keV": 191.0}, "structures": {"about": "Lengths are in Å, positions are Cartesian, and atoms are counted from 0.", "primitive_cell": {"symbols": ["Al", "Al", "Al", "Al", "O", "O", "O", "O", "O", "O"], "cell": [[2.3763, 1.3719, 4.3244], [-2.3763, 1.3719, 4.3244], [0.0, -2.7439, 4.3244]], "positions": [[0.0, 0.0, 8.4078], [0.0, 0.0, 4.5653], [0.0, 0.0, 11.0518], [0.0, 0.0, 1.9213], [-0.9205, -1.3719, 5.4054], [0.9205, 1.3719, 7.5676], [1.6484, -0.1112, 5.4054], [-1.6484, 0.1112, 7.5676], [-0.7279, 1.4831, 5.4054], [0.7279, -1.4831, 7.5676]]}, "struck_atom_of_the_primitive_cell": 4, "supercell_in_primitive_vectors": [[2, -3, 0], [-3, 0, 2], [0, 2, -3]], "struck_atom_of_the_supercell": {"number": 4, "starts_at": [-5.671, -4.116, -3.243]}, "supercell_after_the_kick_of_32.6_eV": {"symbols": ["Al", "Al", "Al", "Al", "O", "O", "O", "O", "O", "O", "Al", "Al", "Al", "Al", "O", "O", "O", "O", "O", "O", "Al", "Al", "Al", "Al", "O", "O", "O", "O", "O", "O", "Al", "Al", "Al", "Al", "O", "O", "O", "O", "O", "O", "Al", "Al", "Al", "Al", "O", "O", "O", "O", "O", "O", "Al", "Al", "Al", "Al", "O", "O", "O", "O", "O", "O", "Al", "Al", "Al", "Al", "O", "O", "O", "O", "O", "O", "Al", "Al", "Al", "Al", "O", "O", "O", "O", "O", "O", "Al", "Al", "Al", "Al", "O", "O", "O", "O", "O", "O", "Al", "Al", "Al", "Al", "O", "O", "O", "O", "O", "O", "Al", "Al", "Al", "Al", "O", "O", "O", "O", "O", "O", "Al", "Al", "Al", "Al", "O", "O", "O", "O", "O", "O", "Al", "Al", "Al", "Al", "O", "O", "O", "O", "O", "O", "Al", "Al", "Al", "Al", "O", "O", "O", "O", "O", "O", "Al", "Al", "Al", "Al", "O", "O", "O", "O", "O", "O", "Al", "Al", "Al", "Al", "O", "O", "O", "O", "O", "O", "Al", "Al", "Al", "Al", "O", "O", "O", "O", "O", "O", "Al", "Al", "Al", "Al", "O", "O", "O", "O", "O", "O", "Al", "Al", "Al", "Al", "O", "O", "O", "O", "O", "O"], "cell": [[11.8813, -1.3719, -4.3244], [-7.1288, -9.6036, -4.3244], [-4.7525, 10.9755, -4.3244]], "positions": [[-4.76, -2.74, -0.24], [-4.81, -2.85, -4.0], [-4.75, -2.75, 2.39], [-4.87, -2.72, -6.68], [-4.09, -4.04, -5.33], [-3.83, -1.37, -1.08], [-3.1, -2.86, -3.23], [-6.4, -2.64, -1.1], [-5.48, -1.28, -3.25], [-4.02, -4.22, -1.08], [-4.75, -5.49, 4.08], [-4.75, -5.49, 0.23], [-4.76, -5.49, 6.73], [-4.79, -5.42, -2.44], [-5.67, -6.86, 1.08], [-3.83, -4.18, 3.19], [-3.1, -5.61, 1.07], [-6.4, -5.38, 3.24], [-5.48, -4.01, 1.07], [-4.02, -6.98, 3.24], [-7.13, 1.37, -0.24], [-7.12, 1.37, -4.09], [-7.14, 1.38, 2.4], [-7.14, 1.38, -6.73], [-8.05, 0.0, -3.24], [-6.21, 2.74, -1.09], [-5.48, 1.25, -3.25], [-8.77, 1.48, -1.08], [-7.86, 2.85, -3.24], [-6.4, -0.11, -1.09], [2.37, -6.86, -0.24], [2.38, -6.86, -4.08], [2.38, -6.87, 2.39], [2.38, -6.86, -6.72], [1.46, -8.23, -3.24], [3.3, -5.49, -1.08], [4.02, -6.97, -3.24], [0.73, -6.76, -1.08], [1.65, -5.38, -3.24], [3.1, -8.34, -1.08], [0.0, -2.75, -0.23], [0.02, -2.75, -4.06], [-0.01, -2.74, 2.41], [0.02, -2.75, -6.72], [-0.91, -4.12, -3.22], [0.91, -1.37, -1.07], [1.66, -2.85, -3.23], [-1.64, -2.63, -1.07], [-0.71, -1.26, -3.22], [0.73, -4.23, -1.07], [0.04, -5.51, 4.09], [-0.01, -5.49, 0.24], [0.01, -5.49, 6.73], [0.0, -5.49, -2.39], [-0.92, -6.87, 1.08], [0.92, -4.12, 3.24], [1.64, -5.6, 1.08], [-1.62, -5.4, 3.24], [-0.74, -4.01, 1.09], [0.74, -6.98, 3.24], [-2.37, 1.37, -0.24], [-2.38, 1.37, -4.08], [-2.39, 1.39, 2.39], [-2.38, 1.37, -6.73], [-3.29, -0.01, -3.25], [-1.46, 2.74, -1.08], [-0.73, 1.26, -3.24], [-4.02, 1.48, -1.09], [-3.11, 2.85, -3.25], [-1.65, -0.11, -1.08], [-2.4, -1.31, 4.02], [-2.38, -1.37, 0.24], [-2.32, -1.37, 6.8], [-2.37, -1.38, -2.4], [-3.29, -2.74, 1.08], [-1.46, 0.02, 3.23], [-0.74, -1.48, 1.1], [-4.05, -1.19, 3.15], [-3.11, 0.12, 1.07], [-1.66, -2.86, 3.28], [-4.76, 2.75, 4.09], [-4.75, 2.74, 0.23], [-4.75, 2.74, 6.73], [-4.75, 2.73, -2.41], [-5.67, 1.37, 1.07], [-3.83, 4.12, 3.25], [-3.1, 2.64, 1.08], [-6.4, 2.86, 3.24], [-5.47, 4.21, 1.08], [-4.03, 1.28, 3.24], [4.74, -2.73, -0.24], [4.75, -2.74, -4.09], [4.71, -2.71, 2.4], [4.76, -2.74, -6.73], [3.84, -4.12, -3.24], [5.65, -1.36, -1.08], [6.39, -2.85, -3.26], [3.1, -2.63, -1.08], [4.02, -1.26, -3.25], [5.49, -4.22, -1.07], [2.38, 1.38, -0.24], [2.38, 1.37, -4.09], [2.37, 1.4, 2.41], [2.38, 1.37, -6.73], [1.46, 0.0, -3.24], [3.29, 2.74, -1.08], [4.03, 1.26, -3.24], [0.73, 1.48, -1.08], [1.64, 2.85, -3.24], [3.1, -0.1, -1.08], [2.37, -1.36, 4.09], [2.36, -1.36, 0.24], [2.38, -1.37, 6.73], [2.38, -1.37, -2.4], [1.45, -2.74, 1.09], [3.29, 0.01, 3.25], [3.98, -1.46, 1.09], [0.72, -1.26, 3.25], [1.64, 0.12, 1.08], [3.09, -2.85, 3.25], [-0.03, 5.48, -0.25], [-0.01, 5.49, -4.08], [-0.01, 5.49, 2.4], [0.0, 5.49, -6.73], [-0.92, 4.11, -3.24], [0.87, 6.87, -1.07], [1.62, 5.37, -3.22], [-1.66, 5.6, -1.09], [-0.75, 6.97, -3.25], [0.72, 4.01, -1.07], [0.0, 2.74, 4.09], [0.0, 2.74, 0.23], [0.0, 2.74, 6.73], [0.0, 2.74, -2.41], [-0.92, 1.38, 1.08], [0.91, 4.13, 3.24], [1.65, 2.65, 1.08], [-1.65, 2.86, 3.24], [-0.71, 4.23, 1.08], [0.73, 1.27, 3.24], [0.02, 0.0, 8.42], [0.0, 0.0, 4.57], [0.0, 0.0, 11.06], [0.0, 0.01, 1.92], [-0.93, -1.37, 5.41], [0.92, 1.37, 7.57], [1.64, -0.11, 5.41], [-1.63, 0.12, 7.58], [-0.73, 1.48, 5.41], [0.75, -1.48, 7.57], [-2.37, 6.86, 4.09], [-2.38, 6.86, 0.24], [-2.38, 6.86, 6.73], [-2.39, 6.86, -2.41], [-3.26, 5.47, 1.08], [-1.45, 8.23, 3.24], [-0.72, 6.74, 1.08], [-4.0, 6.96, 3.25], [-3.1, 8.34, 1.08], [-1.64, 5.38, 3.25], [7.13, -1.41, 4.07], [7.11, -1.36, 0.24], [7.13, -1.38, 6.72], [7.11, -1.36, -2.43], [6.13, -2.69, 1.1], [8.05, -0.01, 3.24], [8.78, -1.48, 1.07], [5.47, -1.26, 3.25], [6.39, 0.12, 1.08], [7.86, -2.88, 3.21], [4.75, 5.49, -0.22], [4.83, 5.39, -4.11], [4.76, 5.48, 2.41], [4.74, 5.48, -6.74], [3.83, 4.08, -3.26], [5.74, 6.87, -0.98], [6.49, 5.34, -3.25], [4.44, 6.59, -2.76], [3.49, 7.15, -3.71], [5.48, 4.02, -1.09], [4.75, 2.74, 4.08], [4.75, 2.75, 0.24], [4.76, 2.73, 6.72], [4.76, 2.74, -2.4], [3.83, 1.38, 1.08], [5.68, 4.11, 3.25], [6.4, 2.64, 1.08], [3.1, 2.86, 3.24], [4.03, 4.23, 1.09], [5.48, 1.26, 3.24]]}}, "run_times": ["r²SCAN relaxation of the crystal's own cell in VASP (10 atoms): 78 s on 16 vCPUs (AMD EPYC).", "r²SCAN relaxation in VASP (190 atoms): 475 s on 32 vCPUs (AMD EPYC).", "a leg of a r²SCAN trajectory in VASP, 12 runs (190 atoms): 462 to 3,668 s each on 32 vCPUs (AMD EPYC, Intel Xeon).", "r²SCAN relaxation after a trajectory, in VASP, 2 runs (190 atoms): 685 to 764 s each on 32 vCPUs (AMD EPYC, Intel Xeon).", "single points in VASP (r²SCAN, PBEsol, RPBE), 3 runs (190 atoms): 118 to 355 s each on 32 vCPUs (Intel Xeon).", "single point in VASP (r²SCAN), 7 runs (190 atoms): 116 to 545 s each on 32 vCPUs (AMD EPYC).", "single points in VASP (r²SCAN, HSE06), 3 runs (190 atoms): 746 to 964 s each on 32 vCPUs (AMD EPYC, Intel Xeon).", "r²SCAN single point in VASP, with Bader's charges by critic2 (190 atoms): 174 s on 32 vCPUs (AMD EPYC)."]}